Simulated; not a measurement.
{"formula": "PbAt2", "space_group": "P6_3mc", "property": "refractive index and optical absorption", "method": {"name": "r²SCAN with spin–orbit coupling, by independent particles, with the shift that would give HSE06's gap without the coupling, and without excitons, local fields or phonons", "program": "dft", "known_error": "In our tests it missed 15 measured gaps of compounds of Tl, Pb or Bi by 0.4 eV on average, mostly too low, and eight refractive indices were 4% too high."}, "notes": ["Each transition is smeared by 0.1 eV, which limits how well an onset is placed.", "Local fields would lower the index and the absorption most for light polarised perpendicular to its layers. In our tests on four layered semiconductors, that index less the one within the layers was 0.2 to 0.6 too high, so a large birefringence may be half the real one, and a small one many times too small or of the wrong sign.", "In our tests on five halides of Tl or Pb, HSE06's gap with the coupling was 0.4 to 1.0 eV narrower than the measured one.", "The remaining notes are on the crystal's structure and ground state.", "Nearly all the compounds of At from which the hull is built are copies of like elements' compounds, so a missing competing phase is likelier than usual.", "Spin–orbit coupling, left out unless a result names it, is strong in At. In our r²SCAN tests it raised four astatides' formation energies by 0.2 eV per At atom, lowered KAtF₄'s by as much, and narrowed the astatides' gaps by up to 0.9 eV.", "The ground state's two gaps alone don't show whether spin–orbit coupling has inverted the bands.", "Without spin–orbit coupling, the gap in r²SCAN+rVV10 of a compound of Pb, Bi or Po can be far wider than the real one, as it is in PbTe and Bi₂Te₃.", "With spin–orbit coupling a gap in r²SCAN+rVV10 is usually too narrow, unless the bands are inverted, so it needn't be nearer the real one than the gap without."], "caution": "Some of these results are doubtful; see the notes after them.", "structure": {"cell": {"a": 4.607, "c": 14.537}, "sites": [["Pb", "2b", "1/3", "2/3", 0], ["At", "2a", 0, 0, 0.1358], ["At", "2b", "1/3", "2/3", 0.3642]], "relaxed_in": "r²SCAN+rVV10", "starting_structure": "a guess, made by putting other elements into another crystal's structure, with its cell estimated from like compounds, by learned potentials and a fit to DFT's volumes"}, "values": {"refractive_index_at_long_wavelengths": 3.18, "electronic_permittivity": 10.1, "refractive_index_at_589_nm": 3.61, "refractive_index_at_589_nm_by_polarisation": {"across c": 3.57, "along c": 3.74}, "birefringence_at_long_wavelengths": 0.29, "birefringence_at_589_nm": 0.177, "abbe_number": null, "onset_of_direct_absorption_at_1_per_μm_eV": 0.94, "onset_above_band_gap_eV": 0.1, "onset_of_direct_absorption_at_10_per_μm_eV": 1.61, "direct_absorption_at_589_nm_per_μm": 18, "efficiency_of_an_ideal_solar_cell_0.5_μm_thick_by_direct_absorption_percent": 25.1}, "ground_state": {"method": "r²SCAN+rVV10", "program": "dft", "energy_above_hull_meV_per_atom": 0, "magnetic_order": "none"}, "notes_on_the_results": {"notes": ["Every transition is moved up by 0.21 eV, which without the coupling would make the least direct gap 2.10 eV, as in HSE06. The coupling narrows r²SCAN's least direct gap by 1.27 eV, to 0.63 eV, which the shift makes 0.84 eV. It narrows r²SCAN's band gap by 1.27 eV, and the same change turns the 2.10 eV in HSE06 into 0.84 eV.", "Some polarisation reaches 1 per μm at 0.91 eV, and at 1.47 eV all of them do, a spread of 0.56 eV. By axis, it is first reached at 0.91 eV across c and 1.47 eV along c.", "Up to 8 eV, the mean ε₂, smoothed by 0.1 eV, has peaks of 14 at 2.7 eV and 5.5 at 7.3 eV.", "Light of 589 nm lies above the direct gap, so the index there is the real part of a complex one, which we haven't tested and which can change fast with the wavelength. The mean index rises by 0.2928 from 656 to 486 nm, for an Abbe number of 8.9, which doesn't count, since the crystal absorbs at or near those wavelengths.", "Sunlight (AM1.5G) offers 52.6 mA/cm² above the band gap of 0.84 eV, of which a film 500 nm thick on a mirror, with no reflection at its front, absorbs 49.6. With only the radiative loss of a perfect absorber with that gap, a film's efficiency would be 25.1%.", "Without the coupling, by the same functional and shift, absorption would reach 1 per μm at 2.49 eV, which is 0.39 eV above its band gap of 2.10 eV; the spread between polarisations would be 0.51 eV; at 589 nm the absorption would be 0.09 per μm and the index 3.11; a film's efficiency would be 13.2%."]}, "run_times": {"this_property": ["r²SCAN single point, 2 runs (6 atoms): 13 s (50 k-points) and 19 s (192 k-points) on 4 vCPUs (Intel Xeon).", "r²SCAN single point with band energies, 2 runs (6 atoms, 50 k-points): 13 s (bands at 3 k-points) and 39 s (bands at 44 k-points) on 4 vCPUs (Intel Xeon).", "HSE06 single point with band energies (6 atoms, 50 k-points, bands at 2 k-points): 2.1 min on 16 vCPUs (Intel Xeon).", "r²SCAN+SOC single point with band energies (6 atoms, 50 k-points, with a search for the band edges over many further k-points): 3.3 min on 16 vCPUs (Intel Xeon).", "r²SCAN+SOC single point with independent-particle optics (6 atoms, 192 k-points, 12,288-point k-mesh for the optics, 90 empty bands): 47 min on 32 vCPUs (Intel Xeon).", "r²SCAN single point with independent-particle optics (6 atoms, 192 k-points, 12,288-point k-mesh for the optics, 45 empty bands): 10 min on 16 vCPUs (Intel Xeon).", "r²SCAN single point with independent-particle optics (6 atoms, 72 k-points, 45 empty bands, k·p interpolation between the k-points): 2.0 min on 4 vCPUs (AMD EPYC).", "Together these used 30 vCPU-hours."]}}